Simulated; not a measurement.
{"formula": "K2CO3", "space_group": "C2/c", "property": "Seebeck coefficient against doping and temperature", "of": {"carriers": "holes"}, "method": {"name": "Boltzmann equation at a constant relaxation time, on HSE06's bands with spin–orbit coupling, as our own script fitted them to its levels and r²SCAN's", "program": "The DFT code and BoltzTraP2 26.3.1", "known_error": "In our only tests with gaps over 1 eV in r²SCAN, on three oxides and TiCoSb, whose gaps reach 2.2 eV, it fell short of all 14 measured coefficients, typically by a third."}, "notes": ["BoltzTraP2 interpolated the bands from 126 k-points that symmetry leaves distinct, and misses further points near the edges by about 1 meV.", "Each mass is that of one parabolic band with as many holes and the same conductivity or Seebeck coefficient.", "While one sign of carrier conducts, the coefficient depends on how the relaxation time changes with energy, and not on its length. The second set of values has scattering in proportion to the density of states, which in doped crystals missed measurements by more, nearly always falling short, and sometimes had the wrong sign.", "Doping only moves the Fermi level in the static crystal's bands, which is crude at 10²¹ per cm³. Phonon drag and polarons are left out, and whether the crystal can be so doped or so heated isn't calculated.", "The remaining notes are on the crystal's structure and ground state.", "The gap in r²SCAN is typically 20 to 30% too narrow, by our tests."], "caution": "Some of these results are doubtful; see the notes after them.", "structure": {"cell": {"a": 5.592, "b": 10.033, "c": 6.752, "beta": 100.83}, "sites": [["K", "4a", 0, 0, 0], ["K", "4e", 0, 0.3344, 0.25], ["C", "4e", 0, 0.6681, 0.25], ["O", "4e", 0, 0.7969, 0.25], ["O", "8f", 0.1719, 0.3959, 0.6872]], "relaxed_in": "r²SCAN", "starting_structure": "a calculated one from the Materials Project"}, "values": {"net_doping_per_cm3": [1e+18, 1e+19, 1e+20, 1e+21], "seebeck_coefficient_microvolt_per_K": {"300 K": [773, 574, 376, 181], "600 K": [819, 621, 422, 222], "900 K": [835, 637, 438, 237]}, "seebeck_coefficient_with_scattering_by_density_of_states_microvolt_per_K": {"300 K": [731, 533, 336, 150], "600 K": [793, 595, 396, 198], "900 K": [818, 619, 420, 220]}, "seebeck_coefficient_by_axis_microvolt_per_K": {"best conducting": {"300 K": [772, 574, 376, 180], "600 K": [817, 619, 420, 220], "900 K": [833, 634, 436, 234]}, "second": {"300 K": [770, 572, 374, 178], "600 K": [818, 620, 422, 222], "900 K": [836, 637, 439, 238]}, "third": {"300 K": [838, 640, 443, 249], "600 K": [867, 669, 470, 268], "900 K": [868, 669, 470, 268]}}, "conductivity_over_relaxation_time_1e18_per_ohm_m_s": {"300 K": [0.0045, 0.045, 0.45, 4.3], "600 K": [0.0032, 0.032, 0.32, 3.0], "900 K": [0.0023, 0.023, 0.23, 2.2]}, "conductivity_over_relaxation_time_by_axis_1e18_per_ohm_m_s": {"best conducting": {"300 K": [0.0072, 0.071, 0.71, 6.8], "600 K": [0.005, 0.05, 0.5, 4.7], "900 K": [0.0036, 0.036, 0.36, 3.4]}, "second": {"300 K": [0.0062, 0.062, 0.61, 5.8], "600 K": [0.0043, 0.043, 0.43, 4.0], "900 K": [0.0031, 0.031, 0.31, 2.9]}, "third": {"300 K": [0.00027, 0.0027, 0.027, 0.29], "600 K": [0.00031, 0.0031, 0.031, 0.31], "900 K": [0.00027, 0.0027, 0.027, 0.26]}}, "fermi_level_below_the_valence_band_top_eV": {"300 K": [-0.17, -0.11, -0.05, 0.02], "600 K": [-0.4, -0.28, -0.16, -0.04], "900 K": [-0.64, -0.47, -0.29, -0.1]}, "conductivity_mass_in_electron_masses": {"300 K": [6.2, 6.2, 6.3, 6.6], "600 K": [8.8, 8.8, 8.8, 9.3], "900 K": [12, 12, 12, 13]}, "seebeck_mass_in_electron_masses": {"300 K": [8.7, 8.7, 8.6, 8.1], "600 K": [6.2, 6.2, 6.2, 5.8], "900 K": [4.7, 4.7, 4.7, 4.4]}, "highest_power_factor_over_relaxation_time_1e10_W_per_m_K2_s": {"300 K": 14, "600 K": 15, "900 K": 12}, "doping_at_that_power_factor_per_cm3": {"300 K": 1e+21, "600 K": 1e+21, "900 K": 1e+21}, "seebeck_coefficient_at_that_power_factor_microvolt_per_K": {"300 K": 181, "600 K": 222, "900 K": 237}, "gap_of_these_bands_eV": 5.79}, "ground_state": {"method": "r²SCAN", "program": "dft", "energy_above_hull_meV_per_atom": 0, "magnetic_order": "none"}, "notes_on_the_results": {"notes": ["The holes are so heavy that they may hop rather than move in bands, which the calculation assumes.", "The bands are r²SCAN's, corrected by a fit to HSE06's own levels at 48 k-points. Near the edges the fit misses a point that is left out of it by about 1 meV, on average.", "The bands have a gap of 5.79 eV, against a gap of 4.61 eV in r²SCAN with spin–orbit coupling.", "Within 0.3 eV of their top, the valence bands have maxima at Γ (one valley) and at the zone-boundary point k = (0, 0, 0.5) (one valley, 0.02 eV lower). Here k is in the reciprocal axes of the conventional cell. Valleys with a barrier of under 15 meV between them count as one.", "The values without an axis are for grains of all orientations side by side. In so low a symmetry the axes are the conductivity's principal ones, which are found anew at each doping and temperature. It can conduct under 5% as well along the third as it does at best, so the coefficient there is of little use.", "The highest power factor is sought among the dopings of 10¹⁷ to 10²¹ per cm³ that give the coefficient the carriers' own sign, and leave the Fermi level within 0.5 eV of the gap. At 300, 600 and 900 K it is still rising at one of those limits."]}, "run_times": {"this_property": ["r²SCAN+SOC single point with band energies, 4 runs (12 atoms, 48 k-points): from 7 s (bands at 12 k-points) to 16 s (bands at 70 k-points) on 16 vCPUs (AMD EPYC), summing to 48 s.", "Gaussian-process model of a hybrid's correction to the bands, 3 runs: 1 to 2 s each on 4 vCPUs (Intel Xeon), summing to 4 s.", "HSE06+SOC single point with band energies, 2 runs (12 atoms, 30 k-points, light settings): 58 s (bands at 16 k-points) and 68 s (bands at 20 k-points) on 16 vCPUs (AMD EPYC).", "BoltzTraP2, band interpolation and Boltzmann transport (12 atoms, 3 bands, 126 irreducible k-points): 4 s on 4 vCPUs (Intel Xeon).", "BoltzTraP2, band interpolation and search for valleys (12 atoms, 3 bands, 126 irreducible k-points): 3 s on 4 vCPUs (Intel Xeon).", "Together these used 47 vCPU-minutes."]}}